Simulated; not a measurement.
{"formula": "Rb2SiAs2", "space_group": "Ibam", "property": "electric field gradients and quadrupole couplings", "method": {"name": "r²SCAN+rVV10", "program": "dft", "known_error": "In our tests on 74 crystals, 83 quadrupole couplings of various elements lay typically 10% from the measured ones, and within 25% four times in five, though small ones can be far off."}, "notes": ["The gradients are for atoms at rest. Vzz is the tensor's principal value of largest size. A coupling is the size of eQVzz/h, for the isotope's tabulated quadrupole moment Q (Stone, IAEA, INDC(NDS)-0833, 2021).", "The remaining notes are on the crystal's structure and ground state.", "The gap in r²SCAN+rVV10 is typically 20 to 30% too narrow, by our tests."], "caution": "Some of these results are doubtful; see the notes after them.", "structure": {"cell": {"a": 7.221, "b": 13.758, "c": 6.374}, "sites": [["Rb", "8j", 0.1618, 0.3549, 0], ["Si", "4a", 0, 0, 0.25], ["As", "8j", 0.162, 0.0966, 0]], "relaxed_in": "r²SCAN+rVV10", "starting_structure": "a calculated one from the Materials Project"}, "values": {"sites": {"Rb": {"Vzz_1e21_V_per_m2": 4.28, "asymmetry": 0.76, "isotope": "87Rb", "quadrupole_coupling_size_MHz": 13.8, "highest_NQR_line_MHz": 7.55}, "Si": {"Vzz_1e21_V_per_m2": 0.33, "asymmetry": 0.28}, "As": {"Vzz_1e21_V_per_m2": -16.5, "asymmetry": 0.93, "Vzz_axis": "at 87° to its shortest bond (to Si)", "isotope": "75As", "quadrupole_coupling_size_MHz": 124, "highest_NQR_line_MHz": 70.4}}}, "ground_state": {"method": "r²SCAN+rVV10", "program": "dft", "energy_above_hull_meV_per_atom": 0, "magnetic_order": "none"}, "notes_on_the_results": {"notes": ["By Löwdin's projections, As's p orbital along the axis of Vzz holds 1.67 electrons, and the two across it 1.23 each on average. These counts move charge from anions to cations, so they compare only between sites with like neighbours, and to about 0.03 electron. In our tests such counts followed large changes of a gradient, but not always those of about 10%.", "Where the asymmetry is near 1, Vzz's sign and axis say little."]}, "run_times": {"this_property": ["r²SCAN+rVV10 single point with electric field gradients (10 atoms, 135 k-points): 20 s on 4 vCPUs (AMD EPYC).", "r²SCAN+rVV10 single point (10 atoms, 135 k-points): 31 s on 4 vCPUs (AMD EPYC).", "Together these used 3.4 vCPU-minutes."]}}